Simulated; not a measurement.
{"formula": "Cu2InAlTe4", "space_group": "I-42m", "property": "point defect", "of": {"defect": "Cu on In's site"}, "method": {"name": "HSE06 supercell at one k-point, with the atoms held where r²SCAN+rVV10 left them after a search in PBEsol, and corrected for its size", "program": "VASP 6.6.1, with our DFT code for the band gap and the permittivities, and pydefect 0.10.1 for the correction"}, "notes": ["Charges from +2 to −4 were calculated, in a supercell of 48 atoms whose images lie 11.4 Å apart. There, at one mean-value k-point, away from Γ, VASP relaxed 21 defect structures with PBEsol, and then, with r²SCAN+rVV10, the best at each charge that the defect held. A relaxation stops, often at its first step in the second functional, once it is predicted to gain under 4 meV more in the first or 8 meV in the second, and that gain is counted. One that runs out of steps may have up to 50 meV left. The size correction (after Kumagai and Oba) uses a static permittivity of 11.5 to 12.0 by axis.", "Where Cu has a partly filled d or f shell, its levels are less sure, since its structures and spins come from semilocal functionals, and a hybrid too can misplace such a shell.", "Each charge's spin was chosen at a k-point that splits degenerate levels, and in PBEsol unless another came close there, so a higher one may be the true one. Only the nearest neighbours are listed, so longer bonds may be left out.", "The remaining notes are on the crystal's structure and ground state.", "r²SCAN+rVV10 puts Cu's and Ag's filled d levels too high, so such a compound's gap is typically 0.6 to 1.1 eV too narrow, and can close.", "With spin–orbit coupling a gap in r²SCAN+rVV10 is usually too narrow, so it needn't be nearer the real one than the gap without."], "caution": "Some of these results are doubtful; see the notes after them.", "structure": {"cell": {"a": 6.1, "c": 12.197}, "sites": [["Cu", "4d", 0, 0.5, 0.25], ["In", "2a", 0, 0, 0], ["Al", "2b", 0, 0, 0.5], ["Te", "8i", 0.2372, 0.2372, 0.3638]], "relaxed_in": "r²SCAN+rVV10", "starting_structure": "a calculated one from the Alexandria database"}, "values": {"host_band_gap_eV": 1.19, "stable_charges": [0, -1, -2], "transition_levels": [{"charges": "0/-1", "above_valence_band_eV": null, "below_conduction_band_eV": null}, {"charges": "-1/-2", "above_valence_band_eV": 0.59, "below_conduction_band_eV": 0.61}]}, "ground_state": {"method": "r²SCAN+rVV10", "program": "our DFT code", "energy_above_hull_meV_per_atom": 3, "magnetic_order": "none"}, "notes_on_the_results": {"notes": ["VASP then ran HSE06 on three of the defect's structures and on the perfect cell, with the atoms held. Those are the states that were stable in r²SCAN or might become so, with any other spin that lay lowest in PBEsol but that neither of the two could hold, and the hybrid hasn't tested any other charge. The valence-band top is the perfect cell's highest level, moved by r²SCAN's step from its k-point to the true top, and the gap of 1.2 eV is HSE06's by our DFT code. These values leave out spin–orbit coupling, which narrows the ground state's gap by 0.16 eV.", "A carrier is widely spread in the hybrid. In so small a cell its exchange with itself and the size correction then make its level too deep, so that isn't settled. In our tests such acceptors came out 0.15 to 0.35 eV deeper than measured.", "As the Fermi level rises through the gap, the defect's charge goes from 0 to −1, then −2. (0/−1) isn't settled, and came out 0.21 eV above the valence-band top and 0.98 eV below the conduction-band bottom. (−1/−2) lies 0.59 eV above the valence-band top and 0.61 eV below the conduction-band bottom. No positive state was found to be stable in the gap.", "Counting from the valence-band top, the study from r²SCAN+rVV10's energies, in the same gap, has (0/−2) at 0.48 eV. Not all of that study's levels are settled.", "At a charge of −2, it has 4 Te at 2.60 Å, where In had 4 Te at 2.81 Å. At a charge of −1, with one unpaired electron and 42% of the atoms' spin on two Cu and five Te, it has 4 Te at 2.60 Å, where In had 4 Te at 2.81 Å. At a charge of 0, with two unpaired electrons and 37% of the atoms' spin on one Cu and four Te, it has 4 Te at 2.59 Å, where In had 4 Te at 2.81 Å.", "At a charge of 0 and −1 a carrier has a wide orbital, which in so small a cell gains up to 0.10 eV too much by exchange with itself, so it may be bound that much less."], "on_the_method": {"known_error": "This sort of defect wasn't checked systematically, but donors' levels deeper than 0.1 eV were 0.3 eV from measured ones on average, and anion vacancies' 0.5 eV."}}, "run_times": {"this_property": ["Our DFT code, r²SCAN single point, 2 runs (8 atoms): 9 s (75 k-points) and 13 s (200 k-points) on 4 vCPUs (AMD EPYC).", "Our DFT code, r²SCAN single point with band energies, 3 runs (8 atoms): from 9 s (5×5×5 k-mesh, bands at 7 k-points) to 28 s (5×5×5 k-mesh, bands at 70 k-points) on 4 vCPUs, summing to 46 s.", "Our DFT code, HSE06 single point with band energies (8 atoms, 75 k-points, bands at 2 k-points): 67 s on 16 vCPUs (AMD EPYC).", "Our DFT code, r²SCAN DFPT Γ-point phonons, permittivity and Born charges with their ground state (8 atoms, 200 k-points, further k-points of its own for the field's response): 75 s on 16 vCPUs (AMD EPYC).", "pydefect, finite-size charge corrections, 21 runs: 2 to 3 s each on 4 vCPUs, summing to 52 s.", "Its runs, timed or not, include those on the perfect crystal, and the semilocal search for the defect's structures."]}}